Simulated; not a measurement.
{"formula": "Sc2Rh4Ir2C", "space_group": "I4/mmm", "property": "Mössbauer parameters", "of": {"nucleus": "193Ir"}, "method": {"name": "r²SCAN", "program": "dft", "known_error": "These runs use's own PAW data, which differ from the ground state's."}, "notes": ["Spin–orbit coupling is left out, which can move the gradients at and beside Ir. In our tests it moved some heavy elements' by next to nothing, and Bi's in Bi₂Se₃ by over half."], "values": {"sites": {"Ir": {"isomer_shift_mm_per_s": 0.55, "quadrupole_splitting_mm_per_s": -1.67, "Vzz_1e21_V_per_m2": -10.8, "asymmetry": 0, "Vzz_axis": "along c (towards a neighbouring C)"}}}, "structure": {"cell": {"a": 5.633, "c": 7.923}, "sites": [["Sc", "4d", 0, 0.5, 0.25], ["Rh", "8h", 0.2568, 0.2568, 0], ["Ir", "4e", 0, 0, 0.2547], ["C", "2a", 0, 0, 0]], "relaxed_in": "r²SCAN", "starting_structure": "a guess, made by putting other elements into another crystal's structure, and relaxing or resizing it with learned potentials"}, "ground_state": {"method": "r²SCAN", "program": "dft", "energy_above_hull_meV_per_atom": 0, "magnetic_order": "none"}, "notes_on_the_results": {"notes": ["The parameters are for atoms at rest. Velocities are for the γ ray of 73 keV. The splitting has the sign of eQVzz, for the ground level's tabulated quadrupole moment Q of +751 mb (Stone, IAEA, INDC(NDS)-0833, 2021).", "By Löwdin's projections in the DFT code, Ir's d orbitals hold 7.94 electrons, and dxy + dx²−y² − (dxz + dyz)/2 − dz² is +0.37, with z along the axis of Vzz. These counts move charge from anions to cations, so they compare only between sites with like neighbours, and to about 0.03 electron. A positive imbalance makes Vzz more positive, but uneven p orbitals, which aren't counted, often outweigh it.", "The isomer shift is against Ir metal, from the density at the nucleus by a straight line that is fitted to the measured shifts of 7 sites. So few sites make the known error itself unsure, and five of them are complex ions, which we calculated in salts of our own choice."]}, "run_times": {"this_property": ["r²SCAN single point with electric field gradients (9 atoms, 15×15×15 k-mesh): 63 s on 4 vCPUs (Intel Xeon).", "r²SCAN single point with electric field gradients on a coarser k-mesh as a check (9 atoms, 1,536 k-points): 38 s on 4 vCPUs (Intel Xeon).", "r²SCAN single point (9 atoms, 9×9×9 k-mesh): 21 s on 4 vCPUs (AMD EPYC).", "Together these used 8.1 vCPU-minutes."]}}